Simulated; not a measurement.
{"formula": "Mn2Co2IrPdAl2", "space_group": "P-4m2", "property": "magnetic ground state among collinear orders", "method": {"name": "r²SCAN", "program": "dft", "known_error": "On metals of V to Ni other than oxides and halides in our tests, it told rightly whether a magnet has a net moment or is an antiferromagnet in 82 of 96, made strong magnets' net moments 14% too large on average, and gave moments to 13 of 22 that have no magnetic order. Its competing phases and elements may have used any of our builds. Put on one zero, their energies agreed within 0.13 meV per atom in nine of ten, but about one magnetic run in fifty ended in another state."}, "notes": ["The moments are spins alone, and a site's is that within a sphere whose radius is about 0.4 of its atom's shortest bond.", "A label such as Co1 counts that element's sites, in the structure's order.", "The values with spin–orbit coupling rest on a further run, with no atom moved and the spins started along c. All the others leave it out.", "The polarisation is averaged over about 0.1 eV.", "Moments that are too large can reverse the polarisation's sign, as they do in iron.", "r²SCAN puts the magnetic metals Cr, Fe and Co too low in energy beside many of their compounds, so one that has been made can seem unstable, most of all where that element is among its competing phases.", "In our tests r²SCAN made most magnetic metals' net moments too large, a few by over half. A weak moment can be several times too large, and even a large one may not be real."], "caution": "Some of these results are doubtful; see the notes after them.", "structure": {"cell": {"a": 4.19, "c": 5.891}, "sites": [["Mn", "2g", 0, 0.5, 0.2467], ["Co", "1a", 0, 0, 0], ["Co", "1c", 0.5, 0.5, 0.5], ["Ir", "1b", 0.5, 0.5, 0], ["Pd", "1d", 0, 0, 0.5], ["Al", "2g", 0, 0.5, 0.7524]], "relaxed_in": "r²SCAN", "starting_structure": "a calculated one from the Open Quantum Materials Database"}, "values": {"magnetic_order": "ferromagnetic", "kind_of_order_is_decided_in_this_method": true, "net_moment_μB_per_formula_unit": 9.25, "magnetisation_T": 1.04, "site_moments_μB": {"Mn": 3.46, "Co1": 1.33, "Co2": 1.29, "Ir": 0.11, "Pd": 0.23, "Al": -0.09}, "spin_polarisation_at_fermi_level_percent": 42, "with_spin_orbit": {"sizes_of_spin_moments_μB": {"Mn": 3.45, "Co": 1.32, "Pd": 0.23}, "net_spin_moment_μB_per_formula_unit": 9.25}, "without_it_on_the_same_k_points": {"sizes_of_spin_moments_μB": {"Mn": 3.46, "Co": 1.31, "Pd": 0.23}, "net_spin_moment_μB_per_formula_unit": 9.23}, "list_of_orders": [{"order": "parallel spins", "energy_meV_per_magnetic_atom": 0}, {"order": "spins opposed in half of the Co1–Mn pairs at 2.55 Å, none of the Co2–Mn pairs at 2.57 Å and all of the Mn–Mn pairs at 4.15 Å", "energy_meV_per_magnetic_atom": 78}, {"order": "spins opposed in none of the Co1–Mn pairs at 2.55 Å, half of the Co2–Mn pairs at 2.57 Å and none of the Mn–Mn pairs at 4.15 Å", "energy_meV_per_magnetic_atom": 91}, {"order": "spins opposed in none of the Co1–Mn pairs at 2.55 Å, all of the Co2–Mn pairs at 2.57 Å and none of the Mn–Mn pairs at 4.15 Å", "energy_meV_per_magnetic_atom": 129}]}, "ground_state": {"method": "r²SCAN", "program": "dft", "energy_above_hull_meV_per_atom": 27}, "notes_on_the_results": {"notes": ["By their coarse meshes of k-points, the list's energies can be several meV off.", "This is the lowest state found from 11 collinear starts. The list's distances and energies, per Mn or Co atom, are from rougher runs with fewer k-points, on the structure relaxed from parallel spins. An order that turns over less often, as with two layers up and two down, or unevenly, as with one spin in four, lies closer to parallel spins, at +72 meV per Mn or Co atom with the full k-points, but isn't counted as the best other state. At least one more order whose period is longer than the shortest in its direction lies closer too, and isn't counted either. The list leaves out further states, from +135 up."]}}